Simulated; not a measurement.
{"formula": "Hf2IrAl3", "space_group": "P6_3/mmc", "property": "a calculation that gave no result", "of": {"calculation": "magnetocrystalline anisotropy", "settings": {"functional": "r2SCAN", "self-consistent": false}}, "method": {"name": "magnetocrystalline anisotropy, for the crystal as relaxed in r²SCAN", "program": "dft"}, "caution": "The crystal's structure or ground state is in some doubt; see the notes after the results.", "structure": {"cell": {"a": 5.237, "c": 8.392}, "sites": [["Hf", "4f", "1/3", "2/3", 0.0622], ["Ir", "2a", 0, 0, 0], ["Al", "6h", 0.832, 0.664, 0.25]], "relaxed_in": "r²SCAN", "starting_structure": "a calculated one from the Alexandria database"}, "ground_state": {"method": "r²SCAN", "program": "dft", "energy_above_hull_meV_per_atom": 0, "magnetic_order": "ferromagnetic"}, "notes_on_the_results": {"notes": ["The anisotropy is not settled, since the spins' response to spin–orbit coupling could not be solved.", "The remaining notes are on the crystal's structure and ground state.", "DFT often gives a metal weak moments that the real one lacks, so this one's may not be real."]}, "run_times": {"this_calculation": ["r²SCAN single point with force-theorem magnetic anisotropy, stopped by an error (12 atoms, 245 k-points, spin-polarised): 58 s on 16 vCPUs (Intel Xeon)."]}}